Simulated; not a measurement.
{"series": "Guests put into the same voids of amorphous Ta₅₀N₃₂O₁₈, in which only the guest changes", "guest": "Pt", "host": "amorphous Ta₅₀N₃₂O₁₈", "what": "One extra Pt atom, put in turn into each cell's roomiest void and the roomiest that lies 4.5 Å or more from that, and the lowest way that was found out of the place in which it comes to rest. That can be the site of a host atom, which it has pushed away. These are single hops, often uphill or with neighbours moving too, and not a path across the film.", "method": "Plane-wave PAW DFT in our DFT code, in neutral cells at the host's own lattice, with a Gaussian smearing of 0.1 eV and no vibrational terms. r²SCAN relaxed the atoms to about 0.025 eV/Å, and ran climbing-image elastic bands to 0.06, at the one k-point (¼, ¼, ¼) and without the program's default test that a top has only one unstable direction. Its energies are single points with a search for lower electronic states, on a shifted 2×2×2 mesh, with a smooth cutoff centred on 570 eV, and are extrapolated to no smearing. PBEsol and RPBE have the same structures, scaled to the host's volume in that functional, with no relaxation or search of their own, so a very low barrier can come out negative. They start from r²SCAN's state, or for a foreign guest from V to Ni afresh, with a moment on it.", "search": "The learned potential PET-MAD-S 1.6 let the guest fall, up to six times, to any lower state that it found within 2 Å or behind a barrier under 0.3 eV. It then pulled it in up to 16 directions until it rested in a well 2 Å or more away, and relaxed up to six of those paths. r²SCAN ran up to four of the lowest. From r²SCAN's start, another learned potential then made bands to up to 32 points around the guest, and r²SCAN ran up to three of the lowest. Where r²SCAN met a lower start, both searches proposed again from there, for up to six rounds in all. r²SCAN's lowest band from the last start that moves the guest 1.8 Å or more is given, with any that ends in a well preferred.", "definitions": "The solution energy is the cell's with the guest, less the host's and that of an atom of the guest's element. Where the host relaxed to a lower state once the guest was taken out, that state is the reference (host_settled_by_eV). The barrier is the path's top over its start, and the top over the element is the sum of those two. Any settling of the glass along the path counts in its top and end. An element's reference is its crystal, relaxed in each functional: face-centred cubic Pt. A rate is (kT/h) exp(−barrier/kT), with that prefactor assumed, for a guest that is already at the start. It ignores the hop back, and so is no rate of diffusion. Neighbours lie within 0.45 Å of the sum of the two covalent radii. Charges and volumes are Bader's, and are null where the program warned of unstable basins at or beside the guest, and for Be, whose charges proved erratic. Moments are Hirshfeld's, and in a host that is otherwise no magnet a small one on the cell alone may be an artefact. atoms_near lists those within 3.6 Å of the guest, by their x, y and z from it in Å. band is at the one k-point, and gives each image's distance of the guest from its start in Å, and its energy in eV. Of the other bands, an unfinished one was usually stopped as too high, so its top is no saddle, and one to no well ends under 0.05 eV below its top. band's_warnings are the program's own codes. estimated_change_at_a_relaxed_volume_eV comes from the pressures and the bulk modulus, and isn't included in any value.", "lab_check": "This missed its check. It rests on three loose measurements of Cu's activation energy, with a mark of 25% on average. The last probably includes the energy of solution, and our mean top over the element is 58% under it. We found no value that we could use for amorphous Ta–N, Ta–Si–N, Ti–Si–N, W–N or a carbide. In 32 scored cases in metallic glasses the same barrier was on average 53% off, and too low in all. So these single hops' barriers and rates shouldn't be taken for those of long-range diffusion. No solution energy was checked.", "known_errors": "Sites differ, so in nitrides and carbides a case's mean solution energy has a standard error of about 0.24 eV (34% of its typical size), and its mean barrier one of 0.23 eV (18%). In other hosts those are 0.16 eV (26%) and 0.18 eV (16%). A missed path leaves a barrier too high, and a missed site leaves a solution energy too high and usually its barrier too low. A settling of the glass that no run exposed counts as binding, and leaves a solution energy too low. The later rounds of the search lowered the first round's top by over 0.1 eV in 161 of 791 voids. In 5% of hops the motion across the top is chiefly the host's, so the barrier of the guest's own step may differ. In 15 cases, a search twice as hard from another seed moved 90 solution energies by a mean of 0.24 eV (31% of their mean size): 22 down and 14 up by over 0.1 eV, and at worst by 2.0. It moved 88 barriers by a mean of 0.29 eV (22% of their mean size): 22 down and 24 up by over 0.1 eV, and at worst by 2.5. It moved those 15 cases' mean barriers by a mean of 0.16 eV (12% of their mean size). Going from the one k-point to the mesh moved 1309 barriers of voids and vacancies by a mean of 0.05 eV (5% of their mean size), and a 3×3×3 mesh then moved 16 voids' barriers by a mean of 0.02 eV (1% of their mean size). VASP's r²SCAN, on the same structures, differed from 23 barriers by a mean of 0.005 eV (0.5% of their mean size). The test of a top's order left 13 voids' barriers unchanged, 12 of them in metallic glasses. Three more, in trial cells of nitrides, gave no comparison, as the repeat found a lower start. No larger cell was tried.", "the_host": {"cells": "3 periodic cells with no surface, chosen from four or five for a low energy and no strong Bragg peak, though so small a cell can be partly ordered or demixed. Learned potentials quenched them from the melt (NEP89, under 1 GPa, at about 100 and 600 K/ps; PET-MAD-S 1.6 at about 300 K/ps), with springs to keep hot anions from pairing. The learned PET-MAD-S 1.6 annealed each briefly and kept whichever of 410 or more local disturbances, swaps of unlike atoms among them, lowered it, and r²SCAN relaxed it to about zero stress. Such a glass can still settle further, and a deposited film can be more porous, less pure or crystalline.", "atoms_in_a_cell": {"N": 36, "O": 20, "Ta": 56}, "in_r²SCAN_without_spin": {"density_g_cm3": 13.16, "one_cell's_rough_bulk_modulus_GPa": 230, "states_at_the_Fermi_level_per_eV_and_atom": 0.28, "mean_Bader_charges_e": {"N": -1.71, "O": -1.29, "Ta": 1.56}}}, "over_the_voids": {"solution_energy_eV": {"count": 6, "mean": {"r²SCAN": 0.17, "PBEsol": 0.18, "RPBE": 0.56}, "r²SCAN's_range": [-1.21], "r²SCAN's_standard_error": 0.41, "methods'_agreement_beyond_0.05_eV": {"on_each_member's_sign": {"agree": 5, "disagree": 1}, "on_each_pair's_order": {"agree": 15, "disagree": 0}}}, "barrier_eV": {"count": 6, "mean": {"r²SCAN": 1.85, "PBEsol": 1.85, "RPBE": 1.72}, "r²SCAN's_range": [1.15, 2.66], "r²SCAN's_standard_error": 0.26, "methods'_agreement_beyond_0.05_eV": {"on_each_member's_sign": {"agree": 6, "disagree": 0}, "on_each_pair's_order": {"agree": 12, "disagree": 3}}}, "top_over_the_element_eV": {"count": 6, "mean": {"r²SCAN": 2.02, "PBEsol": 2.02, "RPBE": 2.28}, "r²SCAN's_range": [3.28], "r²SCAN's_standard_error": 0.44, "methods'_agreement_beyond_0.05_eV": {"on_each_member's_sign": {"agree": 6, "disagree": 0}, "on_each_pair's_order": {"agree": 12, "disagree": 0, "too_close_to_tell": 3}}}}, "voids": [{"cell": 1, "doubts": ["Some of these results are doubtful; see the notes after them."], "solution_energy_eV": {"r²SCAN": -1.21, "PBEsol": -1.29, "RPBE": -1.04}, "barrier_eV": {"r²SCAN": 2.66, "PBEsol": 2.76, "RPBE": 2.58}, "top_over_the_element_eV": {"r²SCAN": 1.45, "PBEsol": 1.47, "RPBE": 1.55}, "end_over_start_eV": {"r²SCAN": 0.44, "PBEsol": 0.48, "RPBE": 0.48}, "log10_of_the_hop's_rate_per_s": {"100 °C": {"r²SCAN": -23.1, "PBEsol": -24.4, "RPBE": -22.0, "spread": 2.4}, "400 °C": {"r²SCAN": -6.8, "PBEsol": -7.5, "RPBE": -6.2, "spread": 1.3}}, "in_r²SCAN": {"start's_distance_from_the_void_Å": 2.3, "at_the_start": {"neighbours": {"Ta": {"count": 8, "shortest_Å": 2.59, "mean_Å": 2.85}}, "charge_e": -1.77, "volume_Å³": 25.4, "moment_μB": 0.0}, "host_atoms_displaced_over_1_Å_at_the_start": {"N": 2, "Ta": 1}, "rise_in_the_cell's_pressure_on_insertion_GPa": 3.11, "estimated_change_at_a_relaxed_volume_eV": {"solution_energy": -0.18, "barrier": -0.11}, "at_the_top": {"neighbours": {"Ta": {"count": 9, "shortest_Å": 2.43, "mean_Å": 2.85}}, "charge_e": -1.64, "volume_Å³": 22.7, "moment_μB": 0.0}, "moving_most_across_the_top": "Ta, 4.0 Å from the guest", "at_the_end": {"neighbours": {"N": {"count": 1, "shortest_Å": 2.25, "mean_Å": 2.25}, "Ta": {"count": 7, "shortest_Å": 2.63, "mean_Å": 2.84}}, "charge_e": -1.19, "volume_Å³": 23.0, "moment_μB": 0.0}, "jump_Å": 2.67, "neighbours_left_behind": 4, "other_atoms_that_moved_over_1_Å": ["Ta 2.4", "Ta 2.1", "N 1.6", "Ta 1.6", "O 1.5"], "band": [[0.0, 0.0], [0.3, 0.64], [1.1, 0.61], [1.2, 0.55], [1.3, 1.46], [1.4, 2.75], [1.4, 1.94], [1.4, 2.46], [2.1, 1.61], [2.6, 0.74], [2.7, 0.35]], "other_bands'_tops_eV": ["7.08 (unfinished)"], "moved_with_spin": false, "rise_in_the_cell's_pressure_from_start_to_top_GPa": 0.86}, "notes_on_the_results": {"doubts": ["The motion across the top is chiefly that of other atoms, so the barrier of the hopping atom's own step may differ."]}}, {"cell": 1, "doubts": ["Some of these results are doubtful; see the notes after them."], "barrier_eV": {"PBEsol": 1.13, "RPBE": 1.46}, "end_over_start_eV": {"r²SCAN": -1.08, "PBEsol": -1.17, "RPBE": -1.05}, "log10_of_the_hop's_rate_per_s": {"100 °C": {"r²SCAN": -6.3, "PBEsol": -2.4, "RPBE": -6.8, "spread": 4.4}, "400 °C": {"r²SCAN": 2.5, "PBEsol": 4.7, "RPBE": 2.2, "spread": 2.5}}, "host_settled_by_eV": {"r²SCAN": 0.33}, "in_r²SCAN": {"start's_distance_from_the_void_Å": 2.0, "at_the_start": {"neighbours": {"O": {"count": 2, "shortest_Å": 2.1, "mean_Å": 2.16}, "Ta": {"count": 6, "shortest_Å": 2.46, "mean_Å": 2.86}}, "charge_e": -0.61, "volume_Å³": 20.7, "moment_μB": 0.0}, "host_atoms_displaced_over_1_Å_at_the_start": {"N": 1}, "rise_in_the_cell's_pressure_on_insertion_GPa": 3.43, "estimated_change_at_a_relaxed_volume_eV": {"solution_energy": -0.28, "barrier": 0.2}, "at_the_top": {"neighbours": {"O": {"count": 1, "shortest_Å": 2.3, "mean_Å": 2.3}, "Ta": {"count": 7, "shortest_Å": 2.4, "mean_Å": 2.96}}, "charge_e": -0.77, "volume_Å³": 22.0, "moment_μB": 0.0}, "moving_most_across_the_top": "the guest", "at_the_end": {"neighbours": {"Ta": {"count": 8, "shortest_Å": 2.46, "mean_Å": 2.73}}, "charge_e": -1.53, "volume_Å³": 20.8, "moment_μB": 0.0}, "jump_Å": 3.25, "neighbours_left_behind": 6, "other_atoms_that_moved_over_1_Å": ["N 1.5", "O 1.0"], "band": [[0.0, 0.0], [0.1, 0.23], [0.5, 0.58], [1.7, 1.45], [2.9, 0.07], [3.5, -1.08], [3.3, -1.18], [3.1, -1.09], [3.1, -0.96], [3.2, -1.22], [3.2, -0.98]], "band's_warnings": ["neb_end_point"], "other_bands'_tops_eV": ["1.45", "1.46", "1.46", "1.67 (unfinished)", "1.88 (unfinished)"], "moved_with_spin": false, "rise_in_the_cell's_pressure_from_start_to_top_GPa": -1.77}, "notes_on_the_results": {"doubts": ["The host settled by 0.3 eV around this guest, so its cell is no longer quite the one that other guests met."]}}, {"cell": 2, "solution_energy_eV": {"r²SCAN": 0.02, "PBEsol": -0.08, "RPBE": 0.68}, "barrier_eV": {"r²SCAN": 1.15, "PBEsol": 0.82, "RPBE": 0.81}, "top_over_the_element_eV": {"r²SCAN": 1.17, "PBEsol": 0.74, "RPBE": 1.5}, "end_over_start_eV": {"r²SCAN": 1.09, "PBEsol": 0.68, "RPBE": 0.71}, "log10_of_the_hop's_rate_per_s": {"100 °C": {"r²SCAN": -2.6, "PBEsol": 1.8, "RPBE": 1.9, "spread": 4.5}, "400 °C": {"r²SCAN": 4.5, "PBEsol": 7.0, "RPBE": 7.0, "spread": 2.5}}, "in_r²SCAN": {"start's_distance_from_the_void_Å": 1.4, "at_the_start": {"neighbours": {"Ta": {"count": 5, "shortest_Å": 2.56, "mean_Å": 2.78}}, "charge_e": -0.94, "volume_Å³": 25.1, "moment_μB": 0.0}, "host_atoms_displaced_over_1_Å_at_the_start": {"N": 1, "O": 2, "Ta": 1}, "rise_in_the_cell's_pressure_on_insertion_GPa": -0.62, "estimated_change_at_a_relaxed_volume_eV": {"solution_energy": 0.0, "barrier": -0.01}, "at_the_top": {"neighbours": {"Ta": {"count": 6, "shortest_Å": 2.54, "mean_Å": 2.8}}, "charge_e": -1.35, "volume_Å³": 28.1, "moment_μB": 0.0, "atoms_near": "Ta 0.08 -0.16 2.53; Ta -1.88 -1.27 -1.24; Ta 1.18 -0.31 -2.33; O 2.46 0.57 -0.94; Ta 1.03 2.47 -0.57; N -0.82 -2.00 2.01; N -0.80 -0.67 -2.81; Ta 2.82 0.12 1.03; O 1.77 2.02 1.48; O -1.94 0.62 2.51; Ta 1.21 -2.46 1.80; O -3.17 -1.15 0.38; N -0.76 -2.94 -1.57"}, "moving_most_across_the_top": "the guest", "at_the_end": {"neighbours": {"Ta": {"count": 7, "shortest_Å": 2.55, "mean_Å": 2.82}}, "charge_e": -1.37, "volume_Å³": 26.3, "moment_μB": 0.0}, "jump_Å": 2.33, "neighbours_left_behind": 1, "other_atoms_that_moved_over_1_Å": ["Ta 1.3"], "band": [[0.0, 0.0], [0.1, 0.22], [0.3, 0.65], [0.6, 0.82], [0.9, 1.02], [1.2, 1.17], [1.7, 1.19], [1.9, 1.17], [2.3, 1.08]], "other_bands'_tops_eV": ["1.29", "2.35 (unfinished)", "4.11 (unfinished)"], "moved_with_spin": false, "rise_in_the_cell's_pressure_from_start_to_top_GPa": 1.35}}, {"cell": 2, "barrier_eV": {"r²SCAN": 1.4, "PBEsol": 1.64}, "end_over_start_eV": {"r²SCAN": 0.93, "PBEsol": 1.14, "RPBE": 0.82}, "log10_of_the_hop's_rate_per_s": {"100 °C": {"r²SCAN": -6.0, "PBEsol": -9.2, "RPBE": -5.5, "spread": 3.7}, "400 °C": {"r²SCAN": 2.7, "PBEsol": 0.9, "RPBE": 3.0, "spread": 2.1}}, "in_r²SCAN": {"start's_distance_from_the_void_Å": 2.9, "at_the_start": {"neighbours": {"Ta": {"count": 9, "shortest_Å": 2.55, "mean_Å": 2.84}}, "charge_e": -1.76, "volume_Å³": 22.6, "moment_μB": 0.0}, "host_atoms_displaced_over_1_Å_at_the_start": {"N": 3, "O": 4, "Ta": 3}, "rise_in_the_cell's_pressure_on_insertion_GPa": -0.3, "estimated_change_at_a_relaxed_volume_eV": {"solution_energy": 0.0, "barrier": -0.01}, "at_the_top": {"neighbours": {"N": {"count": 1, "shortest_Å": 1.96, "mean_Å": 1.96}, "Ta": {"count": 8, "shortest_Å": 2.54, "mean_Å": 2.88}}, "charge_e": -1.09, "volume_Å³": 20.4, "moment_μB": 0.0}, "moving_most_across_the_top": "the guest", "at_the_end": {"neighbours": {"N": {"count": 1, "shortest_Å": 2.06, "mean_Å": 2.06}, "Ta": {"count": 7, "shortest_Å": 2.39, "mean_Å": 2.81}}, "charge_e": -1.28, "volume_Å³": 21.4, "moment_μB": 0.0}, "jump_Å": 2.01, "neighbours_left_behind": 4, "other_atoms_that_moved_over_1_Å": ["N 1.4", "Ta 1.1"], "band": [[0.0, 0.0], [0.1, 0.03], [0.2, 0.22], [0.3, 0.05], [0.3, 0.46], [1.2, 1.39], [2.0, 0.93]], "other_bands'_tops_eV": ["1.39", "2.85 (unfinished)", "5.96 (unfinished)"], "moved_with_spin": false, "rise_in_the_cell's_pressure_from_start_to_top_GPa": 0.82}}, {"cell": 3, "solution_energy_eV": {"r²SCAN": 0.94, "PBEsol": 1.19, "RPBE": 1.39}, "barrier_eV": {"r²SCAN": 1.87, "PBEsol": 1.57, "RPBE": 1.88}, "top_over_the_element_eV": {"r²SCAN": 2.81, "PBEsol": 2.76, "RPBE": 3.27}, "end_over_start_eV": {"r²SCAN": 1.5, "PBEsol": 1.24, "RPBE": 1.38}, "log10_of_the_hop's_rate_per_s": {"100 °C": {"r²SCAN": -12.3, "PBEsol": -8.4, "RPBE": -12.5, "spread": 4.1}, "400 °C": {"r²SCAN": -0.8, "PBEsol": 1.4, "RPBE": -0.9, "spread": 2.3}}, "in_r²SCAN": {"start's_distance_from_the_void_Å": 1.3, "at_the_start": {"neighbours": {"O": {"count": 1, "shortest_Å": 2.24, "mean_Å": 2.24}, "Ta": {"count": 4, "shortest_Å": 2.38, "mean_Å": 2.84}}, "charge_e": -0.7, "volume_Å³": 26.7, "moment_μB": 0.0}, "host_atoms_displaced_over_1_Å_at_the_start": {"O": 1}, "rise_in_the_cell's_pressure_on_insertion_GPa": 1.1, "estimated_change_at_a_relaxed_volume_eV": {"solution_energy": -0.02, "barrier": 0.02}, "at_the_top": {"neighbours": {"N": {"count": 1, "shortest_Å": 2.14, "mean_Å": 2.14}, "O": {"count": 1, "shortest_Å": 2.09, "mean_Å": 2.09}, "Ta": {"count": 3, "shortest_Å": 2.54, "mean_Å": 2.98}}, "charge_e": -0.25, "volume_Å³": 27.8, "moment_μB": 0.0}, "moving_most_across_the_top": "the guest", "at_the_end": {"neighbours": {"N": {"count": 1, "shortest_Å": 2.22, "mean_Å": 2.22}, "O": {"count": 1, "shortest_Å": 2.44, "mean_Å": 2.44}, "Ta": {"count": 5, "shortest_Å": 2.69, "mean_Å": 2.8}}, "charge_e": -0.41, "volume_Å³": 22.3, "moment_μB": 0.0}, "jump_Å": 2.61, "neighbours_left_behind": 5, "other_atoms_that_moved_over_1_Å": [], "band": [[0.0, 0.0], [0.1, 0.14], [0.3, 1.06], [0.8, 1.92], [1.4, 1.5], [1.6, 1.37], [2.2, 1.77], [2.6, 1.58]], "band's_warnings": ["neb_end_point"], "other_bands'_tops_eV": ["2.29", "2.18 (to no well)", "2.29 (unfinished)", "2.29 (unfinished)", "2.63 (unfinished)"], "moved_with_spin": false, "rise_in_the_cell's_pressure_from_start_to_top_GPa": -0.69}}, {"cell": 3, "solution_energy_eV": {"r²SCAN": 0.69, "PBEsol": 0.63, "RPBE": 1.02}, "barrier_eV": {"r²SCAN": 2.6, "PBEsol": 3.15, "RPBE": 2.21}, "top_over_the_element_eV": {"r²SCAN": 3.28, "PBEsol": 3.79, "RPBE": 3.23}, "end_over_start_eV": {"r²SCAN": 2.27, "PBEsol": 2.8, "RPBE": 1.88}, "log10_of_the_hop's_rate_per_s": {"100 °C": {"r²SCAN": -22.2, "PBEsol": -29.7, "RPBE": -17.0, "spread": 12.7}, "400 °C": {"r²SCAN": -6.3, "PBEsol": -10.5, "RPBE": -3.4, "spread": 7.1}}, "in_r²SCAN": {"start's_distance_from_the_void_Å": 0.7, "at_the_start": {"neighbours": {"N": {"count": 1, "shortest_Å": 2.09, "mean_Å": 2.09}, "O": {"count": 1, "shortest_Å": 2.31, "mean_Å": 2.31}, "Ta": {"count": 7, "shortest_Å": 2.51, "mean_Å": 2.81}}, "charge_e": -0.88, "volume_Å³": 19.9, "moment_μB": 0.0, "atoms_near": "N -2.06 0.10 0.34; O -0.24 -1.96 -1.20; Ta 1.47 0.65 1.93; Ta -1.11 2.34 0.56; Ta 1.55 -1.29 -1.83; O 1.24 0.80 -2.40; Ta -1.73 -2.23 0.19; Ta 2.42 1.28 -0.72; Ta -0.51 1.99 -2.24; N 0.64 2.89 -0.77; O -0.07 -0.14 3.07; Ta -1.99 -0.20 2.37; O 3.21 0.05 0.68; N -1.92 0.57 -2.72; N 2.08 -1.33 2.34; Ta -3.21 0.90 -1.11; Ta 0.31 -2.30 2.69"}, "host_atoms_displaced_over_1_Å_at_the_start": {"O": 1}, "rise_in_the_cell's_pressure_on_insertion_GPa": 1.04, "estimated_change_at_a_relaxed_volume_eV": {"solution_energy": -0.02, "barrier": -0.32}, "at_the_top": {"neighbours": {"N": {"count": 1, "shortest_Å": 1.99, "mean_Å": 1.99}, "Ta": {"count": 7, "shortest_Å": 2.37, "mean_Å": 3.0}}, "charge_e": -0.81, "volume_Å³": 22.4, "moment_μB": 0.0, "atoms_near": "N -1.09 -1.60 0.48; Ta -0.09 1.73 1.63; Ta 0.78 0.54 -2.26; N -0.57 -0.90 -2.71; Ta -2.08 -1.51 -1.37; N -1.15 0.40 2.69; N 2.37 1.79 -0.99; Ta -1.92 2.33 -1.12; Ta -1.17 -1.62 2.58; Ta 2.30 -0.32 2.38; O 2.61 -0.66 -2.01; O 0.79 -1.55 2.88; O 0.92 -3.16 -0.76; Ta 0.90 3.20 -1.05; N -0.40 2.17 -2.71; O 3.13 -1.67 0.16"}, "moving_most_across_the_top": "the guest", "at_the_end": {"neighbours": {"N": {"count": 1, "shortest_Å": 2.02, "mean_Å": 2.02}, "Ta": {"count": 7, "shortest_Å": 2.39, "mean_Å": 2.88}}, "charge_e": -0.95, "volume_Å³": 22.0, "moment_μB": 0.0}, "jump_Å": 2.54, "neighbours_left_behind": 5, "other_atoms_that_moved_over_1_Å": ["O 1.6", "Ta 1.3", "Ta 1.1"], "band": [[0.0, 0.0], [0.2, 0.18], [0.3, 0.59], [0.3, 0.44], [0.6, 0.51], [0.6, 0.83], [0.6, 0.52], [0.7, 0.64], [1.1, 1.4], [1.8, 2.51], [2.5, 2.17]], "other_bands'_tops_eV": ["2.53", "2.26 (to no well)", "2.95 (unfinished)", "2.98 (unfinished)"], "moved_with_spin": false, "rise_in_the_cell's_pressure_from_start_to_top_GPa": 3.21}}], "run_times": ["a search for paths on the learned potential PET-MAD-S 1.6 (113 atoms): 5,330 s on 16 vCPUs (AMD EPYC).", "r²SCAN relaxations and elastic bands in our DFT code, for a guest in a void, 16 runs (113 atoms): 43 to 229 s each on one H100.", "searches for saddles and their ends with a learned potential, and not DFT, 8 runs (113 atoms): 38 to 187 s each on one shared H100.", "searches for lower electronic states, and single points in r²SCAN, PBEsol and RPBE, in our DFT code, 7 runs (112 to 113 atoms): 59 to 207 s each on one H100.", "a search for paths on the learned potential PET-MAD-S 1.6, 2 runs (113 atoms): 3,173 to 4,838 s each on 4 vCPUs (AMD EPYC).", "r²SCAN relaxation of an element's crystal in our DFT code (1 atoms): 10 s on 8 vCPUs (AMD EPYC).", "PBEsol relaxation of an element's crystal in our DFT code (1 atoms): 7 s on 8 vCPUs (AMD EPYC).", "RPBE relaxation of an element's crystal in our DFT code (1 atoms): 7 s on 8 vCPUs (AMD EPYC).", "searches for lower electronic states, and single points in r²SCAN, PBEsol and RPBE, in our DFT code, 3 runs (112 atoms): 1,686 to 3,295 s each on 16 vCPUs (AMD EPYC, Intel Xeon)."]}